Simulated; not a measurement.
{"formula": "Sr5Mo2N7", "space_group": "P-1", "property": "dielectric response", "method": {"name": "r²SCAN perturbation theory, at 0 K", "program": "dft", "known_error": "In our tests against measurements, in r²SCAN, electronic permittivities over 5, in transition metals' compounds, were typically 16% too high (12 crystals), and static ones under 20 in those compounds were 13% off (10, mostly measured at room temperature)."}, "notes": ["In our tests on crystals that have gaps under 1.5 eV and no Pb or Bi, the electronic permittivity was up to 40% off.", "The indices and the reflectance, at normal incidence, hold well below the gap and above the vibrations, and the polarisability is by Clausius and Mossotti's relation. A single permittivity is a mean over directions, and the single index and the reflectance follow from the mean electronic permittivity. The principal indices are listed lowest first, and the birefringence is their spread.", "Tensors have x along a and y in the plane of a and b, and a Born tensor is that of the atom at its site's listed position, with a row for each direction of the field. An element's sites are numbered in the structure's order.", "The listed frequencies are harmonic, at Γ and transverse, with each degenerate set given once. Stability away from Γ wasn't calculated.", "The remaining notes are on the crystal's structure and ground state.", "The gap in r²SCAN is typically 20 to 30% too narrow, by our tests."], "caution": "Some of these results are doubtful; see the notes after them.", "values": {"static_permittivity": 14.4, "electronic_permittivity": 5.32, "ionic_permittivity": 9.05, "refractive_index": 2.31, "principal_refractive_indices": [2.257, 2.28, 2.38], "birefringence": 0.123, "reflectance_below_the_gap": 0.156, "electronic_polarisability_Å3_per_formula_unit": 35.2, "static_permittivity_tensor": [[13.2, 1.0, -0.1], [1.0, 17.7, 0.8], [-0.1, 0.8, 12.1]], "electronic_permittivity_tensor": [[5.31, -0.2, 0.07], [-0.2, 5.52, -0.08], [0.07, -0.08, 5.12]], "born_charges_e": [{"site": "Sr1", "mean": 2.56, "tensor": [[2.96, -0.24, -0.02], [-0.56, 2.33, -0.35], [0.08, -0.07, 2.39]]}, {"site": "Sr2", "mean": 2.39, "tensor": [[2.47, -0.07, -0.45], [-0.05, 2.49, 0.36], [-0.26, 0.24, 2.22]]}, {"site": "Sr3", "mean": 2.69, "tensor": [[2.06, -0.28, 0.03], [-0.16, 3.25, -0.06], [0.08, -0.27, 2.77]]}, {"site": "Sr4", "mean": 2.48, "tensor": [[2.66, 0.15, 0.18], [0, 2.17, 0.41], [0.31, 0.22, 2.6]]}, {"site": "Sr5", "mean": 2.36, "tensor": [[2.36, 0.31, 0.16], [0.64, 2.1, -0.3], [-0.13, -0.07, 2.63]]}, {"site": "Mo1", "mean": 1.23, "tensor": [[2.89, 0.74, 0.27], [0.57, 1.26, -0.07], [0.43, 0.03, -0.45]]}, {"site": "Mo2", "mean": 3.17, "tensor": [[3.12, -0.24, -0.05], [0.05, 3.2, 0.04], [-0.08, -0.11, 3.18]]}, {"site": "N1", "mean": -1.43, "tensor": [[-1.12, -0.27, 0.02], [-0.09, -0.87, -0.21], [0.03, -0.35, -2.31]]}, {"site": "N2", "mean": -2.48, "tensor": [[-2.65, -1.21, 0.05], [-1.38, -3.62, 0.01], [0.05, 0.11, -1.16]]}, {"site": "N3", "mean": -2.65, "tensor": [[-3.53, -1.24, 0.09], [-1.49, -2.68, -0.32], [-0.09, -0.13, -1.74]]}, {"site": "N4", "mean": -2.68, "tensor": [[-2.08, 0.95, 0.13], [0.97, -4.2, -0.25], [0.18, -0.21, -1.75]]}, {"site": "N5", "mean": -2.44, "tensor": [[-4.31, 0.73, -0.36], [0.91, -1.59, 0.16], [-0.49, 0.05, -1.42]]}, {"site": "N6", "mean": -2.64, "tensor": [[-2.06, 0.25, 1.3], [0.06, -1.91, 0.04], [1.13, 0.02, -3.94]]}, {"site": "N7", "mean": -2.57, "tensor": [[-2.77, 0.41, -1.36], [0.52, -1.94, 0.54], [-1.25, 0.55, -3.0]]}], "infrared_active_frequencies_cm-1": [73, 86, 89, 96, 104, 109, 113, 117, 129, 144, 151, 159, 164, 166, 176, 182, 194, 205, 212, 231, 245, 250, 276, 319, 350, 357, 374, 388, 392, 407, 410, 413, 694, 701, 715, 725, 746, 832, 865], "permittivity_that_each_adds": [1.21, 0.06, 0.7, 0.11, 0.19, 0.19, 0.02, 0.06, 0.07, 0.12, 0.68, 1.06, 0.35, 0.34, 0.14, 0.16, 0.72, 0.71, 0.39, 0.07, 0.01, 0.02, 0.0, 0.08, 0.09, 0.0, 0.03, 0.09, 0.01, 0.04, 0.03, 0.07, 0.37, 0.25, 0.29, 0.05, 0.14, 0.09, 0.0], "other_optical_frequencies_cm-1": [73, 82, 88, 92, 95, 103, 112, 121, 131, 138, 142, 149, 157, 165, 168, 178, 182, 189, 198, 206, 210, 226, 242, 254, 260, 295, 338, 365, 368, 385, 395, 405, 416, 430, 534, 675, 693, 739, 749, 772, 862, 869], "highest_polar_longitudinal_frequency_cm-1": 870}, "structure": {"cell": {"a": 6.453, "b": 9.26, "c": 9.316, "alpha": 64.71, "beta": 83.38, "gamma": 89.38}, "sites": [["Sr", "2i", 0.0959, 0.2087, 0.4241], ["Sr", "2i", 0.2057, 0.4158, 0.6483], ["Sr", "2i", 0.237, 0.0115, 0.0595], ["Sr", "2i", 0.3473, 0.5904, 0.1746], ["Sr", "2i", 0.3972, 0.845, 0.7383], ["Mo", "2i", 0.0783, 0.3563, 0.0252], ["Mo", "2i", 0.3802, 0.785, 0.4134], ["N", "2i", 0.0318, 0.5518, 0.8234], ["N", "2i", 0.0892, 0.8082, 0.9645], ["N", "2i", 0.15, 0.6729, 0.3989], ["N", "2i", 0.2694, 0.9491, 0.4584], ["N", "2i", 0.3476, 0.2991, 0.0514], ["N", "2i", 0.451, 0.1359, 0.783], ["N", "2i", 0.4672, 0.3465, 0.4223]], "relaxed_in": "r²SCAN", "starting_structure": "a measured one from the Crystallography Open Database"}, "ground_state": {"method": "r²SCAN", "program": "dft", "energy_above_hull_meV_per_atom": 0, "magnetic_order": "none"}, "notes_on_the_results": {"notes": ["The k-mesh may be coarse for the vibrations. It wasn't refined further, since a small error in their forces would change the static permittivity by under 4%.", "The least direct gap is only 1.42 eV in r²SCAN, whose gaps are usually too narrow, so the electronic permittivity and the figures that grow with it may be too large. In our tests r²SCAN's ε∞ was 7% above measurement in GaAs, but 29% in Cu₂O, whose band edge has d states.", "Of the 9.05 that the ions add to the mean permittivity, 1.21 comes from the vibration at 73 cm⁻¹ (kinetic energy 68% Sr and 24% N) and 1.06 from that at 159 cm⁻¹ (61% Sr, 22% N and 17% Mo). The polar vibrations' mean frequency, weighted by what each adds and taken over inverse squares, is 129 cm⁻¹.", "The lowest optical vibration's kinetic energy is 68% Sr and 24% N, and the highest one's 96% N.", "The structure's symmetry forbids piezoelectricity."]}, "run_times": {"this_property": ["r²SCAN DFPT Γ-point phonons, permittivity and Born charges with their ground state (28 atoms, 48 k-points, further k-points of its own for the field's response): 3.7 min on 16 vCPUs (AMD EPYC)."]}}